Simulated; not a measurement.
{"molecule": "RuCpEt(CO)", "what": "The cross section and rate for the ionisation of carbonyl(cyclopentadienyl)(ethyl)ruthenium by electrons, with its polarisability, in the gas", "formula": "C8H10ORu", "ligands": {"Cp": "cyclopentadienyl", "Et": "ethyl", "CO": "carbonyl"}, "about": "Each species is calculated as one molecule in vacuum, in its lowest form found. Molecules are chosen to fill series, and some have never been made.", "note": "RuCpEt(CO) has 1 further Ru–C contact at a bonding distance (2.25 Å) and 1 further Ru–H contact at a bonding distance (1.74 Å).", "series": ["The ions of RuCp(CO)X, in the gas", "The ions of RuCpEt(CO)ₙ, in the gas"], "method": {"structure": "The lowest form found of the neutral, a singlet, from starts that the learned potential OrbMol-v2 proposed. It was relaxed in ωB97X-D3(BJ), in PySCF.", "cross_section": "The binary-encounter-Bethe (BEB) model of Kim and Rudd (Phys. Rev. A 50, 3954), a formula with no fitted constant, on the binding and kinetic energies of Hartree–Fock orbitals from PySCF 2.15.1. Those are in def2-TZVP. The level with the largest share (40%) of the orbital that ωB97X-D3(BJ)'s ion lacks is moved to ωB97M-V's vertical ionisation energy, as is any that lies above that, and the others keep Hartree–Fock's energies, which are often too deep. The rates depend strongly on those levels, so they're rougher than the peak. It's the total over all the ions that a collision gives, but leaves out excitation followed by autoionisation. Orbitals of like energies are listed together. Atoms beyond Ne have that basis uncontracted, and SBKJC core potentials, after Huo and Kim (Chem. Phys. Lett. 319, 576). Ionisation from those cores is left out.", "on_G₀W₀'s_levels": "The same sum, on ωB97X-D3(BJ)'s orbitals in that basis, with their binding energies from PySCF's G₀W₀ (density-fitted, by analytic continuation), and with no level moved. Each estimates a band of the photoelectron spectrum, without spin–orbit coupling, though beyond about 20 eV a real band often breaks up into satellites. Levels that DFT puts deeper than 40 eV only keep DFT's energies, and are marked so. A level's make-up is Löwdin's, in the free atoms' orbitals.", "dipole_and_polarisability": "ωB97M-V without its VV10 term, in PySCF, with all electrons in x2c-TZVPPall and diffuse functions. The polarisability is the electronic part alone, from the dipole in small static fields."}, "checks_against_measurements": ["On 1 measured peak cross section of a transition metal's compound, BEB on Hartree–Fock's levels is off by 0.30 Å² (2.0%), but that is too few to judge. BEB on G₀W₀'s levels is off by 9.7%.", "The rates, and the cross sections away from the peak, aren't checked.", "On 23 measured first photoelectron bands of transition metals' compounds (mostly closed shells), G₀W₀ is off by a mean of 0.25 eV (2.6%) and at most 0.7 eV, which passes the limit of 5% that was set beforehand. Their deeper levels aren't checked.", "On 16 measured polarisabilities (of hydrides, halides, three metallocenes and OsO4), ωB97M-V is off by a mean of 0.31 Å³ (3.6%), which passes the limit of 6% that was set beforehand, as do its trends. It had no case like this one, so this counts as unchecked."], "vertical_ionisation_energy_eV": {"ωB97M-V": 7.54, "PBE0-D3(BJ)": 7.48, "r²SCAN-D4": 7.46, "B2GP-PLYP-D3(BJ)": 7.69}, "Hartree–Fock_orbitals_[binding_eV,kinetic_eV,electrons]": [[8.2, 36.5, 2], [9.2, 46.4, 2, "moved to the ionisation energy"], [10.1, 53.4, 2], [10.4, 51.7, 2], [10.6, 50.1, 2], [10.9, 49.6, 2], [13.6, 29.4, 2], [14.2, 30.8, 2], [14.7, 36.5, 4], [15.0, 32.2, 2], [15.3, 34.2, 2], [15.7, 34.2, 2], [16.1, 31.8, 2], [16.4, 43.5, 2], [16.7, 51.5, 2], [17.0, 41.0, 2], [17.4, 40.6, 2], [19.7, 26.7, 2], [20.5, 36.1, 4], [21.2, 67.0, 2], [22.4, 33.2, 2], [26.6, 41.3, 4], [27.9, 36.3, 2], [32.2, 38.7, 2], [40.0, 77.0, 2], [59.8, 59.5, 6], [87.2, 37.2, 2], [306.4, 436.0, 16], [561.1, 794.4, 2]], "BEB_cross_section_Å²": {"8 eV": 0.0896, "10 eV": 0.847, "12 eV": 2.13, "15 eV": 4.25, "20 eV": 8.93, "30 eV": 16.3, "50 eV": 22.7, "70 eV": 24.2, "100 eV": 23.8, "200 eV": 19.3, "500 eV": 11.5, "1000 eV": 7.0}, "its_peak": {"eV": 78, "Å²": 24.3}, "BEB_rate_coefficient_for_Maxwellian_electrons_m³_per_s": {"kT = 2 eV": {"value": 1.1e-15, "with_the_methods'_highest_and_lowest_ionisation_energies": [1.1e-15, 1.2e-15]}, "kT = 3 eV": {"value": 6.8e-15, "with_the_methods'_highest_and_lowest_ionisation_energies": [6.6e-15, 6.9e-15]}, "kT = 5 eV": {"value": 3.6e-14, "with_the_methods'_highest_and_lowest_ionisation_energies": [3.6e-14, 3.7e-14]}, "kT = 10 eV": {"value": 1.7e-13, "with_the_methods'_highest_and_lowest_ionisation_energies": [1.7e-13, 1.7e-13]}}, "on_G₀W₀'s_levels": {"G₀W₀_levels_[binding_eV,kinetic_eV,electrons,make-up]": [[7.6, 45.4, 2, "51% C 2p, 33% Ru 4d"], [7.6, 57.7, 2, "72% Ru 4d"], [8.4, 58.4, 2, "69% Ru 4d"], [9.0, 49.4, 2, "51% Ru 4d, 41% C 2p"], [9.7, 40.0, 2, "69% C 2p, 22% Ru 4d"], [10.3, 42.6, 2, "60% C 2p, 34% Ru 4d"], [12.7, 30.1, 2, "52% C 2p, 42% H 1s"], [13.2, 35.7, 6, "76% C 2p"], [13.7, 37.1, 2, "61% C 2p, 24% H 1s"], [13.9, 33.2, 2, "72% C 2p, 21% H 1s"], [14.2, 35.7, 2, "63% C 2p, 25% H 1s"], [14.6, 49.7, 4, "55% O 2p, 34% C 2p"], [14.8, 49.0, 2, "33% C 2p, 25% O 2p"], [14.9, 30.3, 2, "60% C 2p, 23% H 1s"], [15.8, 29.9, 2, "59% C 2p, 23% H 1s"], [17.8, 26.9, 2, "53% C 2p, 28% H 1s"], [17.9, 63.6, 2, "40% O 2p, 24% C 2s"], [18.2, 37.9, 4, "46% C 2p, 26% C 2s"], [19.9, 34.2, 2, "37% C 2s, 35% H 1s"], [22.8, 42.3, 4, "55% C 2s, 29% C 2p"], [24.2, 37.2, 2, "60% C 2s, 26% H 1s"], [27.1, 39.4, 2, "61% C 2s, 24% C 2p"], [33.4, 78.1, 2, "58% O 2s"], [52.8, 59.9, 6, "97% Ru 4p", "DFT's"], [76.2, 37.4, 2, "93% Ru 4s", "DFT's"], [280.4, 435.5, 16, "99% C 1s", "DFT's"], [524.1, 793.7, 2, "100% O 1s", "DFT's"]], "BEB_cross_section_Å²": {"8 eV": 0.126, "10 eV": 1.25, "12 eV": 2.9, "15 eV": 5.8, "20 eV": 11.7, "30 eV": 20.2, "50 eV": 27.0, "70 eV": 28.4, "100 eV": 27.7, "200 eV": 22.1, "500 eV": 13.0, "1000 eV": 7.91}, "its_peak": {"eV": 74, "Å²": 28.5}, "BEB_rate_coefficient_for_Maxwellian_electrons_m³_per_s": {"kT = 2 eV": 1.5e-15, "kT = 3 eV": 9.1e-15, "kT = 5 eV": 4.7e-14, "kT = 10 eV": 2.1e-13}, "agreement": "Its first level, at 7.64 eV, is 1% above ωB97M-V's vertical ionisation energy without its spin–orbit shift. Its peak is 17% above that on Hartree–Fock's levels, and its rate at kT = 3 eV is 35% above theirs."}, "in_ωB97M-V": {"dipole_moment_D": 2.46, "mean_polarisability_Å³": 18.6}, "atoms_in_ωB97X-D3(BJ)_Å": "Ru 0.000 0.000 0.000; C 0.068 -1.713 1.401; C 0.589 -0.563 2.066; C 1.772 -0.144 1.360; C 1.969 -1.019 0.265; C 0.894 -1.981 0.271; H -0.822 -2.273 1.685; H 0.189 -0.109 2.972; H 2.411 0.697 1.627; H 2.782 -0.973 -0.458; H 0.767 -2.802 -0.433; C -1.352 1.777 0.288; C -2.018 0.460 0.189; H -1.351 2.250 1.279; H -1.601 2.507 -0.494; H -0.124 1.731 0.042; H -2.684 0.317 -0.669; H -2.458 0.080 1.118; C -0.132 0.012 -1.854; O -0.182 -0.037 -3.004", "run_times": ["ωB97X-D3(BJ) relaxations of a neutral species, with its vibrations, and its single points in four functionals and with spin–orbit coupling, and its ions at that structure, its Hartree–Fock orbitals and its dipole in small fields, in PySCF (20 atoms): 729 s on 16 vCPUs (AMD EPYC).", "ωB97X-D3(BJ) single points of a neutral and its cation, with the neutral's Hartree–Fock orbitals and G0W0 levels, in PySCF (20 atoms): 209 s on 16 vCPUs (AMD EPYC)."]}